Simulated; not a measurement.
{"formula": "CoPt9Zn2", "space_group": "P4/mmm", "property": "altermagnetism and spin splitting", "method": {"name": "r²SCAN", "program": "dft", "known_error": "Its classing of a given order agreed with a second analysis for all 137 antiferromagnets in our tests, so it is as sure as the calculated order and structure."}, "notes": ["In the calculated order, spins are opposed in all of the Co–Co pairs at 3.88 Å and in none at 5.49 Å. The real crystal's pattern can be another.", "The values leave out spin–orbit coupling.", "The remaining notes are on the crystal's structure and ground state.", "r²SCAN can give a metal moments that are too large, or that the real one lacks, and can choose the wrong order."], "values": {"is_altermagnet": false, "largest_spin_moment_within_a_sphere_μB": 2.33}, "structure": {"cell": {"a": 3.883, "c": 11.658}, "sites": [["Co", "1a", 0, 0, 0], ["Pt", "1c", 0.5, 0.5, 0], ["Pt", "2e", 0, 0.5, 0.5], ["Pt", "2h", 0.5, 0.5, 0.332], ["Pt", "4i", 0, 0.5, 0.1643], ["Zn", "2g", 0, 0, 0.3339]], "relaxed_in": "r²SCAN", "starting_structure": "a calculated one from the Alexandria database"}, "ground_state": {"method": "r²SCAN", "program": "dft", "energy_above_hull_meV_per_atom": 0, "magnetic_order": "antiferromagnetic"}, "notes_on_the_results": {"notes": ["It isn't an altermagnet, since a translation takes one spin's atoms to the other's, which makes the two spins' bands the same at every k-point. None of the orders that were searched is one."]}}